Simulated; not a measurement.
{"formula": "Ca2Au7Al12", "space_group": "P-3", "property": "electric field gradients and quadrupole couplings", "method": {"name": "r²SCAN", "program": "dft", "known_error": "These runs use's own PAW data, which differ from the ground state's."}, "notes": ["The gradients are for atoms at rest. Vzz is the tensor's principal value of largest size. A coupling is the size of eQVzz/h, for the isotope's tabulated quadrupole moment Q (Stone, IAEA, INDC(NDS)-0833, 2021). A site's number counts its element's sites in the structure's order.", "Spin–orbit coupling is left out, which can move the gradients at and beside Au. In our tests it moved some heavy elements' by next to nothing, and Bi's in Bi₂Se₃ by over half."], "caution": "Some of these results are doubtful; see the notes after them.", "structure": {"cell": {"a": 10.457, "c": 4.081}, "sites": [["Ca", "2d", "1/3", "2/3", 0.2391], ["Au", "1a", 0, 0, 0], ["Au", "6g", 0.1226, 0.4116, 0.7374], ["Al", "6g", 0.0501, 0.616, 0.7506], ["Al", "6g", 0.1147, 0.8468, 0.2347]], "relaxed_in": "r²SCAN", "starting_structure": "a calculated one from the Alexandria database"}, "values": {"sites": {"Ca": {"Vzz_1e21_V_per_m2": -1.68, "asymmetry": 0.0, "isotope": "43Ca", "quadrupole_coupling_size_MHz": 1.66, "highest_NQR_line_MHz": 0.355}, "Au1": {"Vzz_1e21_V_per_m2": 30.2, "asymmetry": 0.0, "Vzz_axis": "along c", "isotope": "197Au", "quadrupole_coupling_size_MHz": 400, "highest_NQR_line_MHz": 200}, "Au2": {"Vzz_1e21_V_per_m2": 10.8, "asymmetry": 0.75, "Vzz_axis": "at 17° to its shortest bond (to Al)", "isotope": "197Au", "quadrupole_coupling_size_MHz": 143, "highest_NQR_line_MHz": 78.1}, "Al1": {"Vzz_1e21_V_per_m2": 0.85, "asymmetry": 0.66, "isotope": "27Al", "quadrupole_coupling_size_MHz": 3.01, "highest_NQR_line_MHz": 0.843}, "Al2": {"Vzz_1e21_V_per_m2": 1.25, "asymmetry": 0.68, "isotope": "27Al", "quadrupole_coupling_size_MHz": 4.42, "highest_NQR_line_MHz": 1.23}}}, "ground_state": {"method": "r²SCAN", "program": "dft", "energy_above_hull_meV_per_atom": 50, "magnetic_order": "none"}, "notes_on_the_results": {"notes": ["At Au2, a coarser mesh of k-points changes the gradient by 7%.", "By Löwdin's projections in the DFT code, Au1's d orbitals hold 9.56 electrons, and dxy + dx²−y² − (dxz + dyz)/2 − dz² is −0.10, with z along the axis of Vzz; Au2's d orbitals hold 9.53 electrons, and dxy + dx²−y² − (dxz + dyz)/2 − dz² is −0.03, with z along the axis of Vzz. These counts move charge from anions to cations, so they compare only between sites with like neighbours, and to about 0.03 electron. A positive imbalance makes Vzz more positive, but uneven p orbitals, which aren't counted, often outweigh it.", "The gradient at Au1 and Au2 is less sure than the known error says. Those of linear gold(I) were 11 to 38% too small, and those of square-planar gold(III) up to 1.9 mm/s off, most of all where the measured one is near zero.", "At Ca, Al1 and Al2, a coarser mesh of k-points may change the gradient by up to a quarter, or by 0.04 × 10²¹ V/m² where it is small."]}, "run_times": {"this_property": ["r²SCAN single point with electric field gradients (21 atoms, 468 k-points): 2.3 min on 4 vCPUs (Intel Xeon).", "r²SCAN single point with electric field gradients on a coarser k-mesh as a check (21 atoms, 300 k-points): 51 s on 4 vCPUs (Intel Xeon).", "r²SCAN single point (21 atoms, 300 k-points): 25 s on 16 vCPUs (AMD EPYC).", "Together these used 19 vCPU-minutes."]}}